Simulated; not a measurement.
{"formula": "AlPO4", "space_group": "P6_222", "property": "point defect", "of": {"defect": "O vacancy"}, "method": {"name": "r²SCAN supercell at one k-point, searched from several starting structures in PBEsol, corrected for its size, and set against HSE06's band edges", "program": "VASP 6.6.1, with our DFT code for the band edges and the permittivity, and pydefect 0.10.1 for the correction", "known_error": "Seven anion vacancies' levels were 0.6 eV from measured ones on average; formation energies were 0.5 eV off for Schottky and Frenkel pairs, nearly all in halides, and a like calculation of neutral oxygen vacancies was 0.8 eV off."}, "notes": ["The remaining notes are on the crystal's structure and ground state.", "A real form can lie above another if it is made at high pressure or temperature. DFT can also misrank two forms, as r²SCAN puts rutile above anatase, and hcp Co above bcc.", "The gap in r²SCAN is typically 20 to 30% too narrow, by our tests."], "caution": "Some of these results are doubtful; see the notes after them.", "structure": {"cell": {"a": 5.122, "c": 11.27}, "sites": [["Al", "3c", 0.5, 0, 0], ["P", "3d", 0.5, 0, 0.5], ["O", "12k", 0.1939, 0.4203, 0.2441]], "relaxed_in": "r²SCAN", "starting_structure": "a measured one from the Crystallography Open Database"}, "values": {"stable_charges": null, "transition_levels": null, "formation_energy_with_fermi_level_at_valence_band_top_eV": null, "formation_energy_with_fermi_level_in_mid_gap_eV": null}, "ground_state": {"method": "r²SCAN", "program": "our DFT code", "energy_above_hull_meV_per_atom": 14, "magnetic_order": "none"}, "notes_on_the_results": {"notes": ["By its imaginary polar vibration the perfect crystal would distort at 0 K, and these numbers are for the undistorted form.", "Charges from +2 to 0 were calculated, in a supercell of 72 atoms whose images lie 10.2 Å apart. There, at one mean-value k-point, away from Γ, VASP relaxed six defect structures with PBEsol, and then, with r²SCAN, the best at each charge that the defect held. A relaxation stops, often at its first step in the second functional, once it is predicted to gain under 4 meV more in the first or 8 meV in the second, and that gain is counted. One that runs out of steps may have up to 50 meV left. The size correction (after Kumagai and Oba) uses a static permittivity taken as 4.4. In our DFT code's perturbation theory with r²SCAN a polar vibration is imaginary, at 64i cm⁻¹, so the crystal has no static permittivity of its own, and that vibration is taken as real and very soft.", "The band edges are HSE06's, by our DFT code, 7.4 eV apart. Aligned by the mean electrostatic potential, HSE06's valence-band top lies 0.87 eV below r²SCAN's, and its conduction-band bottom 0.32 eV above r²SCAN's, whose gap is 6.23 eV with the supercell's settings. Unless it is said below, a deep level stays put while those edges move, so its depth changes by that edge's shift.", "The defect's levels aren't settled, since at a charge of +2 the whole cell rearranged. Started from the same rearrangement, the perfect supercell falls by 0.18 eV in PBEsol, so at the search's rough settings the crystal itself isn't stable.", "The study goes on without counting those runs of the defect, so none of the numbers below is settled. That leaves no calculated state at a charge of +2, though one there may be stable. It may lie far lower, so any formation energy below may be far too high, and any charge beyond those that were calculated is a guess. As the Fermi level rises through the gap, the defect's charge goes from +1 to 0. (+1/0) lies 1.74 eV above the valence-band top and 5.68 eV below the conduction-band bottom.", "At a charge of +1, with one unpaired electron and 74% of the atoms' spin on one P and two O, its nearest P (at first 1.52 Å away) moves by under 0.05 Å on average, and its nearest Al (at first 1.73 Å away) moves about 0.25 Å outwards. At a charge of 0, its nearest P (at first 1.52 Å away) moves about 0.35 Å inwards, and its nearest Al (at first 1.73 Å away) moves about 0.3 Å inwards.", "Formation energy, not settled: 1.70 eV with the Fermi level in mid-gap (−0.04 eV at the valence-band top and 1.70 eV at the conduction-band bottom), under the conditions of growth that favour the defect most, with a chemical potential, counted from the element at 0 K, of −3.52 eV for O, in equilibrium with elemental P and solid Al₂O₃ from the Materials Project. Under the conditions that favour it least, it costs 2.42 eV more. Where the energy is below zero, the defect would form until it had moved the Fermi level.", "At a charge of +1 the defect can capture an electron from the conduction-band bottom, which frees 5.68 eV. Its luminescence isn't settled, since its levels aren't, so these numbers are only for information. The atoms then move, by 4.9 amu^½ Å in mass-weighted distance, and give 2.72 eV to phonons, so the emission peaks at 2.97 eV. Of that relaxation, 0.43 eV is the correction for the cell's size, mostly for the ions' polarisation beyond it. The motion and its forces are only those within the cell. By the forces that set off that motion, the phonons' mean energy is 69 meV, and so the Huang–Rhys factor is 40. That makes the band 1.02 eV wide at half its height in the cold, and 1.09 eV at 300 K. The two states' parabolas cross 0.81 eV up, which is the classical barrier to capture without light. Any error in HSE06's gap passes into these energies.", "At a charge of +2 at least one starting structure didn't settle, or rearranged the whole cell, and is left out. No run was made at a negative charge, since the search stops where PBEsol shows no level of the defect's own for more electrons, so such a state isn't ruled out.", "These further numbers aren't settled. A state at a charge of +2 isn't counted, since the whole cell rearranged. If it is counted, then by r²SCAN's own states, at +2, +1 and 0, (+2/0) lies 2.36 eV above the valence-band top. A rearranged cell's energy may include the 0.18 eV that the perfect supercell gains too.", "The remaining notes are on the crystal's structure and ground state.", "Its volume ends 5% larger than in the measured structure from which it began, which is beyond the usual error.", "The crystal lies 14 meV per atom above another structure of this formula, a measured one (COD 9010367) in space group P3_121."]}, "run_times": {"this_property": ["Our DFT code, r²SCAN single point (18 atoms, 50 k-points): 6 s on 4 vCPUs (AMD EPYC 9R45).", "Our DFT code, HSE06 single point with band energies (18 atoms, 32 k-points, bands at 2 k-points): 33 s on 16 vCPUs (AMD EPYC).", "Our DFT code, r²SCAN single point with band energies (18 atoms, 108 k-points, bands at 4 k-points): 13 s on 4 vCPUs (AMD EPYC).", "Our DFT code, r²SCAN DFPT Γ-point phonons, permittivity and Born charges with their ground state (18 atoms, 50 k-points, further k-points of its own for the field's response): 21 s on 16 vCPUs (AMD EPYC).", "pydefect, finite-size charge corrections, 6 runs: 2 to 3 s each on 4 vCPUs (AMD EPYC), summing to 16 s.", "Its runs, timed or not, include those on the perfect crystal, and any on an element, but not those behind its hull of competing phases."]}}